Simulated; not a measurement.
{"formula": "Ca2Mg5As3N2", "space_group": "I4/mmm", "property": "Bader charges", "method": {"name": "r²SCAN, with Bader's analysis of the density", "program": "our DFT code", "known_error": "In our tests on over 100 crystals, our DFT code's and VASP's mean charges of an element differed by 0.01 e in the median, and by about 0.3 e at most, in perchlorates, where our DFT code's match a calculation with all the electrons."}, "notes": ["Sites are numbered by element in the order of the structure's list, and are given only where an element's atoms differ by 0.05 e or more.", "A Bader charge is not an oxidation state: in a salt it's usually smaller, and in an alloy it also counts how the atoms share the space.", "Our own script averages the atoms' charges, and gives any maximum of the density on a bond between two like atoms of a non-metal or metalloid to those atoms.", "Electrons between the atoms, as in an electride, count as an atom's unless the density has a maximum there."], "values": {"mean_charges_e": {"Ca": 1.42, "Mg": 1.66, "As": -2.12, "N": -2.39}, "charges_of_unlike_sites_e": {"As1": -2.25, "As2": -2.06}, "mean_basin_volumes_Å3": {"Ca": 13.8, "Mg": 5.6, "As": 38.7, "N": 19.1}}, "structure": {"cell": {"a": 4.221, "c": 23.569}, "sites": [["Ca", "4e", 0, 0, 0.1943], ["Mg", "2a", 0, 0, 0], ["Mg", "8g", 0, 0.5, 0.0912], ["As", "2b", 0, 0, 0.5], ["As", "4e", 0, 0, 0.3243], ["N", "4e", 0, 0, 0.0883]], "relaxed_in": "r²SCAN", "starting_structure": "a calculated one from the Alexandria database"}, "ground_state": {"method": "r²SCAN", "program": "our DFT code", "energy_above_hull_meV_per_atom": 55, "magnetic_order": "none"}, "run_times": {"this_property": ["Our DFT code, r²SCAN single point with Bader charges (12 atoms, 576 k-points): 26 s on 4 vCPUs (AMD EPYC)."]}}